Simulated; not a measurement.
{"formula": "Ti5Fe4Cu", "space_group": "P4/mmm", "property": "magnetocrystalline anisotropy and orbital moments", "method": {"name": "r²SCAN with spin–orbit coupling, in the projected form, by second variation, summed by tetrahedra", "program": "dft", "known_error": "On 20 ferromagnetic metals in our tests, given their measured structures and orders, it had the measured easy direction for 16 and the anisotropy constant within a factor of two for 10, but another order can reverse its sign. r²SCAN has no unique form for spins that can tilt. On 60 random magnets with small cells, in the DFT code but with smearing, older PAW data and coarser k-meshes, the spin–orbit part in its multicollinear form, which we trust less, differed from the projected form's by a median of 21%, and had the other sign for 6. In the projected form, second variation came within 10% of self-consistent runs for 56 of the 58 of those that had both."}, "notes": ["The anisotropy is for 0 K, and includes the dipolar energy. We haven't tested the orbital moments against measurements.", "An element's sites are numbered as they come in the structure.", "The remaining notes are on the crystal's structure and ground state.", "r²SCAN puts the magnetic metals Cr, Fe and Co too low in energy beside many of their compounds, so one that has been made can seem unstable, most of all where that element is among its competing phases.", "r²SCAN can give a metal moments that are too large, or that the real one lacks, and can choose the wrong order."], "caution": "The crystal's structure or ground state is in some doubt; see the notes after the results.", "values": {"anisotropy_constant_MJ_per_m3": -0.036, "anisotropy_energy_meV_per_magnetic_atom": -0.0074, "easy_plane_at_right_angles_to": "c", "direction_is_clear_of_the_k_point_error": true, "orbital_moments_μB": {"spins along c": {"Ti1": -0.012, "Ti2": -0.014, "Ti3": -0.013, "Fe1": 0.018, "Fe2": 0.026}, "spins along a": {"Ti1": -0.013, "Ti2": -0.013, "Ti3": -0.009, "Fe1": 0.018, "Fe2": 0.025}}}, "structure": {"cell": {"a": 2.975, "c": 15.047}, "sites": [["Ti", "1a", 0, 0, 0], ["Ti", "2g", 0, 0, 0.1959], ["Ti", "2g", 0, 0, 0.3916], ["Fe", "2h", 0.5, 0.5, 0.0984], ["Fe", "2h", 0.5, 0.5, 0.2974], ["Cu", "1d", 0.5, 0.5, 0.5]], "relaxed_in": "r²SCAN", "starting_structure": "a calculated one from the Alexandria database"}, "ground_state": {"method": "r²SCAN", "program": "dft", "energy_above_hull_meV_per_atom": 24, "magnetic_order": "ferrimagnetic", "kind_of_order_is_decided_in_this_method": false}, "notes_on_the_results": {"notes": ["Spin–orbit coupling is added to the collinear state by second variation. In r²SCAN the spin moments within atomic spheres are Ti1 −0.57, Ti2 −0.62, Ti3 −0.54, Fe1 1.02, Fe2 1.47, Cu −0.05 μB. The magnetic atoms are taken to be those of Fe1 and Fe2.", "The spins lie in the plane at right angles to c. Along c they cost 0.0074 meV per magnetic atom more, so K = −0.0358 MJ/m³, to within about 0.0065 from the k-points and how they are summed.", "In meV per magnetic atom, the energy along a less that along c is made of −0.0064 from spin–orbit coupling in second variation with smearing, +0.0027 from removing the smearing and −0.0037 from the dipolar fields between the atoms (without a sample's shape). Half the change in each element's spin–orbit energy is Ti −0.0009, Fe −0.0074, Cu +0.0017. That splits what two elements cause together equally between them, and would add up to the first part if second order were exact.", "Orbital moments are means over a site's atoms, projected on orthogonalised (Löwdin) atomic orbitals, in second variation, and positive where parallel to the atom's spin.", "The dipolar part is summed over the spin density of the run without spin–orbit coupling. It leaves out each atom's field on itself, taking an atom to be all the points that lie nearest to it.", "In its projected form, r²SCAN sees the spin density only along the direction that is being tested, so a tilt of the spins away from that direction has no exchange field.", "The finest k-mesh has 4,056 points. The directions' energies are summed on it by tetrahedra, which have no smearing but converge more slowly with the k-mesh. The density, the spin and orbital moments and the elements' shares have a Gaussian smearing of 0.1 eV. The PAW data and the cutoff, of 561 eV, are the defaults of the DFT code.", "The remaining notes are on the crystal's structure and ground state.", "The magnetic order is undecided, since the lowest states are too close to rank with confidence."]}, "run_times": {"this_property": ["r²SCAN single point (10 atoms, 507 k-points, spin-polarised): 70 s on 4 vCPUs (Intel Xeon).", "NumPy and SciPy, dipolar sum over the spin density: 9 s on 4 vCPUs (Intel Xeon).", "r²SCAN single point with force-theorem magnetic anisotropy, continued from the converged state (10 atoms, 507 k-points, 4,056-point k-mesh for the non-self-consistent bands, spin-polarised): 12 min on 4 vCPUs (Intel Xeon).", "Together these used 52 vCPU-minutes."]}}